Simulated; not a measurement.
{"formula": "InAs", "space_group": "F-43m", "property": "relaxed structure and ground state", "method": {"name": "PBEsol", "program": "VASP 6.6.1", "in_general": "The crystal is relaxed with density functional theory in VASP, a plane-wave PAW code, using PBEsol, a GGA functional, with spin. DFT starts from a learned potential's guess (PET-MAD or PET-OMat) where that lies near the starting structure, and from the starting structure too where the guess goes far. A few collinear magnetic orders are tried wherever a moment survives, and the relaxation keeps the starting symmetry unless such an order lowers it. All this is at 0 K, for perfectly ordered crystals, without zero-point energy, spin–orbit coupling, a Hubbard U or long-range dispersion forces. VASP gives the energies, forces and stresses, and our own optimiser moves the atoms and the cell, with the stress corrected for the finite cutoff."}, "values": {"volume_Å3_per_atom": 28.19, "density_g_per_cm3": 5.59, "formation_energy_eV_per_atom": -0.201, "band_gap_eV": 0.0, "magnetic_order": "none"}, "structure": {"cell": {"a": 6.087}, "sites": [["In", "4a", 0, 0, 0], ["As", "4c", 0.25, 0.25, 0.25]], "relaxed_in": "PBEsol", "starting_structure": "a measured one from the Crystallography Open Database", "before_relaxation": {"space_group": "F-43m", "cell": {"a": 6.048}, "sites": [["In", "4a", 0, 0, 0], ["As", "4c", 0.25, 0.25, 0.25]]}}, "measured": ["Measured at an unlisted temperature: a = 6.048 Å (Iandelli, Gazzetta Chimica Italiana 71, 58, 1941; COD 1537448). Cells that old were often given in kX units, and so may be 0.2% too short. The relaxed volume is 1.9% larger."], "notes_on_the_results": {"notes": ["Relaxed InAs: space group F-43m, 2 atoms in the primitive cell, 28.19 Å³ per atom, 5.59 g/cm³", "Neighbours: In has 4 As at 2.64 Å [InAs₄ tetrahedron]. As has 4 In at 2.64 Å.", "Formation energy: −0.201 eV per atom, from tetragonal In (space group I4/mmm) and grey As (space group R-3m).", "Magnetism: no moments survive from a start with parallel spins.", "Band gap (PBEsol): none, or under 0.05 eV, as the valence and conduction bands touch or nearly do. The density of states at the Fermi level, averaged over about 0.1 eV, is under 0.02 per eV per atom."]}, "run_times": {"this_calculation": ["The learned potential PET-MAD, first guess at the structure, which DFT may not use (2 atoms): 10 s on 4 vCPUs (AMD EPYC).", "VASP, PBEsol single point (2 atoms, 5×5×5 k-mesh, spin-polarised, light settings): 8 s on 16 vCPUs (AMD EPYC).", "The learned potential PET-OMat, finite-difference Hessian to precondition DFT's relaxation, 2 runs (2 atoms): 8 s each on 4 vCPUs (Intel Xeon).", "VASP, PBEsol relaxation, 2 runs (2 atoms, 3 steps): 31 s (1,024 k-points) and 33 s (2,000 k-points) on 16 vCPUs (AMD EPYC).", "VASP, PBEsol single point with band energies (2 atoms, 9×9×9 k-mesh, bands at 302 k-points): 36 s on 16 vCPUs (AMD EPYC).", "Together these used 31 vCPU-minutes."]}}